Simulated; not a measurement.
{"material": "amorphous SiO₂/largely crystalline HfO₂ with an oxide layer of 75% Ba and 25% Ta", "family": "dipole layers between amorphous silica and largely crystalline hafnia", "design": {"dopant": "Ta", "codopant": "Ba", "share": 75}, "added_cations_1e14_per_cm2": {"Ba": 5.44, "Ta": 1.81}, "method": "Learned potentials made this structure. NEP89 quenched the two films, and PET-MAD relaxed them, and then, with every mass set to 25 u, melted the middle of the stack at 5000 K, held it at 3200 K for 4.5 ps, cooled it to 1400 K in 9 ps and then to 100 K, and relaxed it. r²SCAN at 500 eV (PAW, Γ point, dipole correction) then relaxed it for up to 12 steps, towards 0.12 eV/Å. Atoms tagged 0 stayed where the potentials put them, and those tagged 2 moved as one body. The undoped stacks' and crystalline oxides' values were calculated beforehand in the DFT code, with the same PAW files. A threshold shift is the vacuum step of a blank, which is the same stack with a layer of HfO₂, less this stack's.", "check_against_measurements": "This method missed its check: for six elements, differences between mean shifts were 0.32 V off, where 0.25 was allowed and predicting no change gives 0.44. That supports a large change's direction, and not its size. The other quantities are unchecked. No measured shift was compared for Ba.", "limits": "There is no silicon channel, gate metal or fixed charge, and the layer was put at the interface by hand. The potentials have no explicit long-range electrostatics. PET-MAD's energies favour large dipoles more than r²SCAN's do, so it probably exaggerates differences between layers. The slab's free faces can set its gap. The melt's height is fixed by an assumed volume for each oxide, which the added thickness mostly repeats.", "note": "This is one small glass. Its step scatters from glass to glass by 0.6 to 1.2 V, depending on the layer, so only the mean of many is a prediction. A state's shares are as the DFT code divides it among the atoms, and another division would give other shares.", "zero_of_the_shifts": "The blank only adds HfO₂ to HfO₂, which should shift nothing, yet its vacuum step lies 0.26 ± 0.05 V from that of the stack with no layer, for an unknown cause. So the zero of these shifts is unsure by about that much, and those from the blank were mostly more negative than the measured ones.", "threshold_shift_of_all_cells_V": {"mean": -1.09, "standard_error": 0.079, "cells": 127, "mean_from_the_stack_with_no_layer": -0.825}, "r2SCAN": {"vacuum_step_hafnia_less_silica_eV": -1.323, "slab_gap_eV": 3.415, "highest_filled_state_shares": {"O": 0.95, "Si": 0.02, "Hf": 0.0, "Ba": 0.03, "Ta": 0.0}, "lowest_empty_state_shares": {"O": 0.39, "Si": 0.0, "Hf": 0.6, "Ba": 0.0, "Ta": 0.0}, "threshold_shift_V": -0.042, "largest_force_left_eV_per_angstrom": 0.894, "dopants": {"Ba": {"effective_coordination_number": 5.89, "oxygen_bond_angstrom": 2.757, "share_of_its_oxygens_on_Si": 0.6, "share_of_its_oxygens_on_Hf": 0.32}, "Ta": {"effective_coordination_number": 4.29, "oxygen_bond_angstrom": 1.896, "share_of_its_oxygens_on_Si": 0.11, "share_of_its_oxygens_on_Hf": 0.67}}, "Si_O_Si_bridges": 44, "oxygens_on_one_Si": 8, "O_O_bonds": 0}, "structure_from_the_learned_potentials": {"cell_angstrom": [10.5, 10.5, 30.0], "elements": "O O O O O Si Si O Si Si Si Si O O O O O O Si O O O Si O Si Si O Si Si O O O O O O Si O O O O Si O O O O Si Si Si O O O Si Si Si O O O O O O O Si O O O Si O O Si Si O O Hf O O O Hf Hf O O O O Hf O O Hf O O Hf O Hf O O O Hf O O O O O Hf Hf O O O O O O O Hf O O O O O O O Hf Hf Hf Hf O O O O O Hf O O Hf Hf O O Hf Hf O O Hf Hf O Hf Hf O O O O O Ba Ba O Ba Ta O Ba Ta Ba O O O Ba O O O", "tags": "0001110111010010110000111011001110100011000101001010110000100111100011111221121121211121112222111222211222222112111211222111222222121121121112211111111111111111111", "positions_angstrom": [[0.65, 7.372, 8.77], [7.923, 1.244, 8.998], [8.606, 9.774, 5.985], [0.396, 3.966, 14.991], [0.622, 9.339, 10.534], [8.037, 6.543, 10.083], [7.054, 9.508, 6.428], [6.743, 6.236, 10.984], [8.149, 2.817, 9.38], [5.455, 5.662, 11.805], [3.577, 5.791, 7.36], [5.834, 8.392, 13.245], [9.646, 9.429, 8.293], [1.666, 3.479, 5.433], [8.898, 7.946, 10.28], [0.365, 2.667, 7.532], [10.192, 4.19, 12.485], [1.987, 6.892, 11.266], [6.63, 6.561, 7.163], [2.725, 1.775, 7.055], [2.504, 6.864, 6.761], [7.392, 6.573, 8.608], [1.578, 1.317, 13.347], [1.963, 2.912, 13.235], [6.322, 2.762, 11.909], [6.426, 0.661, 8.736], [5.745, 0.249, 10.1], [10.228, 4.296, 10.854], [10.016, 9.482, 6.725], [9.395, 3.806, 5.661], [9.569, 2.957, 10.181], [9.201, 5.444, 10.336], [5.178, 9.635, 12.399], [0.58, 0.2, 6.542], [4.946, 1.811, 11.888], [1.262, 1.297, 7.545], [8.175, 3.65, 7.974], [7.003, 2.709, 5.734], [6.886, 3.152, 10.372], [4.064, 5.334, 11.022], [0.353, 3.848, 6.385], [1.536, 0.612, 8.973], [5.041, 6.431, 7.452], [3.287, 10.338, 10.756], [3.737, 4.37, 6.615], [1.591, 7.093, 12.914], [5.783, 1.675, 6.044], [3.136, 2.977, 6.05], [7.449, 2.009, 12.745], [4.432, 2.27, 5.316], [2.612, 7.926, 13.816], [7.929, 3.869, 6.387], [2.558, 5.605, 10.408], [1.718, 0.086, 10.493], [6.676, 9.743, 8.001], [6.801, 7.912, 6.258], [5.627, 1.62, 7.678], [6.175, 0.134, 5.602], [5.207, 6.855, 12.884], [0.434, 5.36, 7.002], [0.163, 8.031, 6.308], [10.22, 8.488, 9.481], [1.235, 0.988, 11.722], [5.892, 4.25, 12.511], [2.702, 0.521, 14.153], [0.928, 6.899, 7.214], [2.892, 5.455, 8.792], [7.207, 5.324, 6.276], [4.734, 0.274, 11.36], [0.991, 4.161, 13.501], [1.303, 4.519, 10.493], [1.858, 5.508, 13.413], [10.226, 2.58, 19.162], [1.501, 0.149, 22.671], [10.246, 8.254, 24.681], [6.732, 6.584, 20.971], [6.715, 7.479, 19.038], [3.248, 1.565, 23.154], [5.092, 3.614, 18.891], [10.222, 1.36, 21.046], [6.75, 0.195, 24.625], [10.49, 9.312, 20.464], [10.246, 6.814, 23.157], [4.968, 6.347, 18.859], [1.441, 4.005, 18.793], [10.048, 7.704, 19.302], [4.997, 7.928, 22.867], [1.84, 5.647, 16.585], [1.498, 0.138, 20.597], [3.261, 1.363, 21.012], [4.998, 9.402, 24.256], [8.509, 5.4, 22.671], [3.248, 0.196, 24.627], [8.495, 7.926, 22.869], [3.224, 2.619, 19.064], [2.98, 9.385, 20.244], [8.772, 10.027, 15.48], [6.744, 8.254, 24.684], [4.997, 2.68, 22.864], [6.749, 5.444, 24.626], [4.998, 4.151, 24.254], [1.493, 5.323, 20.52], [4.577, 1.092, 18.752], [10.251, 5.445, 24.631], [3.248, 5.446, 24.629], [3.249, 8.256, 24.681], [8.509, 0.148, 22.671], [1.5, 5.398, 22.672], [10.25, 0.194, 24.629], [8.315, 9.89, 17.329], [8.495, 6.286, 18.989], [8.498, 2.677, 22.869], [3.282, 6.535, 20.995], [8.141, 8.866, 19.625], [2.928, 2.883, 16.963], [1.497, 7.927, 22.87], [7.058, 8.327, 17.243], [3.415, 7.782, 19.082], [3.246, 6.816, 23.156], [6.745, 6.815, 23.157], [1.498, 9.401, 24.256], [6.948, 1.121, 17.239], [6.658, 4.055, 20.982], [9.125, 0.778, 18.768], [5.003, 0.152, 22.67], [10.25, 3.004, 24.678], [8.498, 9.4, 24.256], [6.746, 3.006, 24.68], [1.501, 2.677, 22.867], [1.5, 4.15, 24.256], [8.642, 0.033, 20.571], [3.25, 3.005, 24.68], [3.306, 8.464, 17.275], [5.003, 5.068, 20.557], [6.747, 1.567, 23.155], [10.217, 6.528, 21.058], [1.49, 1.382, 19.025], [8.501, 4.15, 24.255], [4.877, 0.089, 20.436], [6.765, 0.836, 20.838], [8.367, 4.988, 20.61], [10.249, 1.564, 23.154], [4.999, 5.401, 22.67], [3.2, 4.033, 20.575], [8.217, 3.319, 19.113], [0.091, 7.599, 13.282], [10.204, 2.998, 17.219], [1.11, 9.304, 15.425], [8.493, 7.342, 14.945], [7.416, 8.371, 12.966], [8.672, 2.342, 15.058], [6.678, 2.807, 18.113], [0.129, 1.009, 13.997], [8.951, 10.292, 12.28], [1.37, 3.924, 16.75], [4.561, 0.015, 16.039], [5.316, 8.836, 19.601], [1.458, 6.897, 19.154], [5.524, 8.529, 14.806], [3.994, 6.484, 15.415], [9.942, 8.606, 17.525], [10.223, 4.052, 20.599], [6.874, 3.835, 16.684]]}, "structure_after_r2SCAN": {"cell_angstrom": [10.5, 10.5, 30.0], "elements": "O O O O O Si Si O Si Si Si Si O O O O O O Si O O O Si O Si Si O Si Si O O O O O O Si O O O O Si O O O O Si Si Si O O O Si Si Si O O O O O O O Si O O O Si O O Si Si O O Hf O O O Hf Hf O O O O Hf O O Hf O O Hf O Hf O O O Hf O O O O O Hf Hf O O O O O O O Hf O O O O O O O Hf Hf Hf Hf O O O O O Hf O O Hf Hf O O Hf Hf O O Hf Hf O Hf Hf O O O O O Ba Ba O Ba Ta O Ba Ta Ba O O O Ba O O O", "tags": "0001110111010010110000111011001110100011000101001010110000100111100011111221121121211121112222111222211222222112111211222111222222121121121112211111111111111111111", "positions_angstrom": [[0.65, 7.372, 8.77], [7.923, 1.244, 8.998], [8.606, 9.774, 5.985], [0.276, 4.162, 14.871], [0.592, 9.357, 10.529], [8.03, 6.552, 10.076], [7.054, 9.508, 6.428], [6.741, 6.202, 10.968], [8.123, 2.82, 9.365], [5.431, 5.633, 11.754], [3.577, 5.791, 7.36], [5.79, 8.329, 13.172], [9.646, 9.429, 8.293], [1.666, 3.479, 5.433], [8.883, 7.95, 10.274], [0.365, 2.667, 7.532], [10.115, 4.261, 12.42], [2.058, 6.947, 11.199], [6.63, 6.561, 7.163], [2.725, 1.775, 7.055], [2.504, 6.864, 6.761], [7.392, 6.573, 8.608], [1.417, 1.466, 13.259], [1.885, 3.037, 13.151], [6.244, 2.761, 11.796], [6.426, 0.661, 8.736], [5.674, 0.245, 10.075], [10.203, 4.322, 10.795], [10.016, 9.482, 6.725], [9.395, 3.806, 5.661], [9.533, 2.971, 10.17], [9.195, 5.459, 10.257], [5.16, 9.715, 12.485], [0.58, 0.2, 6.542], [4.847, 1.846, 11.804], [1.262, 1.297, 7.545], [8.175, 3.65, 7.974], [7.003, 2.709, 5.734], [6.8, 3.164, 10.273], [4.052, 5.246, 10.987], [0.353, 3.848, 6.385], [1.536, 0.612, 8.973], [5.041, 6.431, 7.452], [3.216, 10.306, 10.828], [3.737, 4.37, 6.615], [1.608, 7.252, 12.825], [5.783, 1.675, 6.044], [3.136, 2.977, 6.05], [7.364, 1.972, 12.592], [4.432, 2.27, 5.316], [2.682, 8.022, 13.733], [7.929, 3.869, 6.387], [2.56, 5.611, 10.393], [1.662, 0.109, 10.5], [6.676, 9.743, 8.001], [6.801, 7.912, 6.258], [5.627, 1.62, 7.678], [6.175, 0.134, 5.602], [5.105, 6.865, 12.754], [0.434, 5.36, 7.002], [0.163, 8.031, 6.308], [10.212, 8.485, 9.482], [1.129, 1.085, 11.647], [5.89, 4.231, 12.471], [2.542, 0.623, 14.007], [0.928, 6.899, 7.214], [2.892, 5.455, 8.792], [7.207, 5.324, 6.276], [4.678, 0.276, 11.352], [0.936, 4.298, 13.403], [1.282, 4.551, 10.484], [1.78, 5.652, 13.354], [9.617, 3.582, 18.92], [0.954, 1.12, 22.45], [9.698, 9.226, 24.46], [6.207, 7.532, 20.786], [6.178, 8.454, 18.903], [2.701, 2.537, 22.934], [4.57, 4.634, 18.732], [9.673, 2.36, 20.821], [6.202, 1.167, 24.405], [9.975, 10.306, 20.257], [9.699, 7.786, 22.937], [4.477, 7.296, 18.688], [0.861, 5.017, 18.614], [9.524, 8.676, 19.143], [4.45, 8.9, 22.647], [0.856, 6.677, 16.14], [0.954, 1.175, 20.347], [2.724, 2.348, 20.782], [4.45, 10.373, 24.035], [7.961, 6.372, 22.451], [2.7, 1.168, 24.407], [7.947, 8.898, 22.649], [2.698, 3.682, 18.838], [2.414, 10.462, 19.813], [8.074, 10.767, 15.261], [6.196, 9.226, 24.463], [4.45, 3.651, 22.643], [6.202, 6.416, 24.406], [4.45, 5.123, 24.034], [0.936, 6.298, 20.308], [4.166, 2.183, 18.543], [9.703, 6.417, 24.41], [2.7, 6.418, 24.408], [2.701, 9.228, 24.461], [7.961, 1.12, 22.451], [0.953, 6.37, 22.451], [9.702, 1.166, 24.408], [7.831, 10.777, 17.143], [7.944, 7.244, 18.778], [7.951, 3.649, 22.648], [2.74, 7.522, 20.774], [7.638, 9.837, 19.434], [2.499, 4.212, 16.823], [0.95, 8.898, 22.65], [6.504, 9.267, 17.115], [2.916, 8.731, 18.896], [2.699, 7.788, 22.936], [6.198, 7.787, 22.937], [0.951, 10.373, 24.036], [6.438, 1.874, 17.09], [6.111, 5.002, 20.838], [8.679, 1.713, 18.523], [4.455, 1.124, 22.45], [9.702, 3.976, 24.458], [7.951, 10.372, 24.036], [6.199, 3.977, 24.46], [0.953, 3.649, 22.646], [0.953, 5.122, 24.035], [8.119, 1.029, 20.344], [2.703, 3.976, 24.46], [2.983, 9.094, 17.009], [4.472, 6.015, 20.363], [6.2, 2.539, 22.935], [9.68, 7.484, 20.845], [0.943, 2.442, 18.781], [7.954, 5.122, 24.035], [4.337, 1.102, 20.208], [6.231, 1.812, 20.603], [7.786, 5.927, 20.403], [9.702, 2.535, 22.934], [4.452, 6.373, 22.449], [2.642, 5.019, 20.381], [7.56, 4.174, 18.895], [0.146, 7.872, 13.106], [9.517, 4.19, 17.02], [0.978, 9.377, 15.265], [8.063, 7.838, 15.351], [7.371, 8.335, 12.937], [8.436, 2.847, 14.73], [6.02, 3.574, 17.902], [-0.036, 1.242, 13.919], [8.896, 10.299, 12.291], [0.742, 4.934, 16.564], [4.601, 0.154, 15.456], [4.778, 9.801, 19.488], [0.936, 7.867, 18.942], [5.556, 8.339, 14.771], [3.786, 6.562, 15.494], [9.43, 9.423, 17.304], [9.626, 5.012, 20.386], [6.137, 4.564, 16.431]]}, "run_times": ["melt and quench of 2 cells with the learned potential PET-MAD, 64 runs (163 atoms): 2,052 to 5,131 s each on 4 vCPUs (AMD EPYC, Intel Xeon).", "r²SCAN relaxation, 128 runs (163 atoms): 124 to 1,197 s each on 16 vCPUs (AMD EPYC, Intel Xeon).", "HSE06 single point, 4 runs (163 atoms): 412 to 1,347 s each on 16 vCPUs (AMD EPYC, Intel Xeon)."]}